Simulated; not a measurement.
{"formula": "La3MgCo8", "space_group": "R3m", "property": "relaxed structure and formation energy", "method": {"name": "r²SCAN", "program": "dft", "known_error": "On magnetic metals in our tests, it missed measured formation enthalpies by 0.08 eV per atom and volumes by 2% on average. Its competing phases and elements may have used any of our builds. Put on one zero, their energies agreed within 0.13 meV per atom in nine of ten, but about one magnetic run in fifty ended in another state."}, "notes": ["A learned potential took the relaxation's first steps, and DFT finished it. No distortion of lower symmetry was looked for, except any that an order of spins or orbitals brings, so the crystal may be unstable against one.", "The hull is built from a list of measured and predicted phases of these elements, in the same method. Most of those were relaxed by a learned potential and then loosely by DFT, which in a few left the potential's cell as it was.", "In our tests the cohesive energies of 22 transition metals missed by 0.4 eV per atom on average, and a compound carries its elements' errors in proportion.", "The states at the Fermi level are averaged over about 0.1 eV.", "A label such as La1 counts that element's sites, in the structure's order.", "The formation energy is relative to double hcp La, hcp Mg and ferromagnetic fcc Co (lower in r²SCAN than its usual form).", "Our list of phases has no other structure of this formula, so none was compared.", "r²SCAN puts the magnetic metals Cr, Fe and Co too low in energy beside many of their compounds, so one that has been made can seem unstable, most of all where that element is among its competing phases. In our tests, the formation energies of CoSb, Co₂P, Zr₂Co, HfCo₂, FeGe, FeSi and Cr₃Si lay about 0.1 to 0.2 eV per atom above measured ones, but those of Pt's alloys with Cr or Fe (CrPt₃, FePt, FePt₃ and Fe₃Pt) lay about as far below.", "r²SCAN can give a metal moments that are too large, or that the real one lacks, and can choose the wrong order."], "values": {"formation_energy_eV_per_atom": 0.078, "energy_above_hull_meV_per_atom": 127, "cohesive_energy_eV_per_atom": 4.2, "band_gap_eV": 0.0, "states_at_fermi_level_per_eV_per_atom": 0.62, "unenhanced_sommerfeld_coefficient_mJ_per_K2_per_mol_of_atoms": 1.47, "density_g_per_cm3": 7.8, "volume_Å3_per_atom": 16.19, "magnetic_order": "ferrimagnetic", "kind_of_order_is_decided_in_this_method": true, "net_moment_μB_per_formula_unit": 2.9, "dimensions_of_bonding": 3, "is_polar": true, "nearest_neighbours_Å": {"Co–Co": 2.35, "Mg–Co": 2.92, "La–Co": 2.97}, "neighbours": {"La1": "12 Co (9 at 2.98 and 3 at 3.03 Å), 3 Mg at 3.12 Å and 1 La at 3.32 Å", "La2": "12 Co (3 at 2.97, 6 at 3.05 and 3 at 3.29 Å) and 4 La (3 at 3.16 and 1 at 3.32 Å)", "La3": "12 Co (3 at 2.97, 6 at 3.01 and 3 at 3.32 Å), 3 La at 3.16 Å and 1 Mg at 3.17 Å", "Mg": "12 Co (3 at 2.92, 6 at 2.93 and 3 at 3.09 Å) and 4 La (3 at 3.12 and 1 at 3.17 Å)", "Co1": "6 Co (3 at 2.35 and 3 at 2.86 Å), 3 Mg at 2.92 Å and 3 La at 3.03 Å [icosahedron]", "Co2": "6 Co (3 at 2.68 and 3 at 2.75 Å) and 6 La at 2.97 Å [icosahedron]", "Co3": "6 Co at 2.49 to 2.86 Å, 5 La (2 at 2.98, 2 at 3.05 and 1 at 3.32 Å) and 1 Mg at 3.09 Å [icosahedron]", "Co4": "6 Co at 2.35 to 2.68 Å, 2 Mg at 2.93 Å and 4 La (1 at 2.98, 2 at 3.01 and 1 at 3.29 Å) [icosahedron]"}, "lowest_mixture_of_other_formulas": [{"formula": "LaCo3", "space_group": "R-3m", "share_of_atoms": 0.889, "formation_energy_eV_per_atom": -0.036, "structure_is_from": "Alexandria"}, {"formula": "LaMg3", "space_group": "Fm-3m", "share_of_atoms": 0.111, "formation_energy_eV_per_atom": -0.152, "structure_is_from": "the Materials Project"}], "energy_above_that_mixture_meV_per_atom": 127}, "structure": {"cell": {"a": 5.026, "c": 26.643}, "sites": [["La", "3a", 0, 0, 0], ["La", "3a", 0, 0, 0.1247], ["La", "3a", 0, 0, 0.5053], ["Mg", "3a", 0, 0, 0.6241], ["Co", "3a", 0, 0, 0.3012], ["Co", "3a", 0, 0, 0.8144], ["Co", "9b", 0.1683, 0.8317, 0.3933], ["Co", "9b", 0.1586, 0.8414, 0.9008]], "relaxed_in": "r²SCAN", "before_relaxation": {"source": "a guess, made by putting other elements into a known structure and scaling its cell", "space_group": "R3m", "cell": {"a": 5.119, "c": 25.078}, "sites": [["La", "3a", 0, 0, 0], ["La", "3a", 0, 0, 0.1266], ["La", "3a", 0, 0, 0.5045], ["Mg", "3a", 0, 0, 0.6277], ["Co", "3a", 0, 0, 0.3145], ["Co", "3a", 0, 0, 0.8145], ["Co", "9b", 0.1669, 0.8331, 0.3979], ["Co", "9b", 0.1668, 0.8332, 0.898]]}}, "run_times": {"relaxation_and_ground_state": ["The learned potential PET-OMat, first guess at the structure, which DFT may not use (12 atoms): 8 s on 4 vCPUs (AMD EPYC).", "r²SCAN single point, 4 runs (12 atoms, spin-polarised): from 50 s (49 k-points) to 1.8 min (256 k-points, light settings) on 4 vCPUs (AMD EPYC), summing to 5.5 min.", "r²SCAN single point, 3 runs (spin-polarised, light settings): from 1.7 min (24 atoms, 128 k-points) to 6.8 min (12 atoms, 256 k-points) on 16 vCPUs (AMD EPYC), summing to 11 min.", "r²SCAN relaxation, 7 runs (spin-polarised): from 23 s (12 atoms, 242 k-points, 3 steps) to 87 s (24 atoms, 98 k-points, 8 steps) on 16 vCPUs (AMD EPYC), summing to 6.5 min.", "r²SCAN single point, 13 runs (12 atoms, 256 k-points, light settings): from 18 s to 67 s (spin-polarised) on 4 vCPUs (AMD EPYC), summing to 8.7 min.", "r²SCAN single point, 16 runs (spin-polarised): from 16 s to 74 s (both of those: 24 atoms, 128 k-points, light settings) on 16 vCPUs (AMD EPYC), summing to 8.5 min.", "r²SCAN single point, with its SCF unconverged (12 atoms, 256 k-points, spin-polarised, light settings): 6.6 min on 4 vCPUs (AMD EPYC).", "r²SCAN single point with band energies (12 atoms, 512 k-points, bands at 150 k-points, spin-polarised): 42 s on 16 vCPUs (AMD EPYC).", "Together these used 8.5 vCPU-hours."]}}